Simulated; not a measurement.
{"formula": "La2Zr2O7", "space_group": "C2/m", "property": "point defect", "of": {"defect": "Al on Zr's site"}, "method": {"name": "r²SCAN supercell at one k-point, searched from several starting structures in PBEsol, relaxed in VASP, given its energies by single points in our DFT code, corrected for its size, and set against HSE06's band edges", "program": "VASP 6.6.1 for the supercells' structures, with our DFT code for their energies, our DFT code for the band edges and the permittivity, and pydefect 0.10.1 for the correction", "known_error": "Twenty-four acceptors' levels were 0.26 eV from measured ones on average, and mostly too deep; formation energies were 0.5 eV off for Schottky and Frenkel pairs, nearly all in halides, and a like calculation of neutral oxygen vacancies was 0.8 eV off. All those tests but the oxygen vacancies' had VASP's energies for the supercells, and not our DFT code's. The cells weren't relaxed again in our DFT code, which would usually change the energies only slightly. A capture's relaxation and emission peak are more sensitive to that."}, "notes": ["Charges from +3 to −1 were calculated, in a supercell of 55 atoms whose images lie 9.9 Å apart. There, at one mean-value k-point, away from Γ, VASP relaxed 19 defect structures with PBEsol, and then, with r²SCAN, the best at each charge that the defect held. A relaxation stops, often at its first step in the second functional, once it is predicted to gain under 4 meV more in the first or 8 meV in the second, and that gain is counted. One that runs out of steps may have up to 50 meV left. The size correction (after Kumagai and Oba) uses a static permittivity of 10.1 to 15.3 by axis.", "The remaining notes are on the crystal's structure and ground state.", "The gap in r²SCAN is typically 20 to 30% too narrow, by our tests."], "caution": "Some of these results are doubtful; see the notes after them.", "structure": {"cell": {"a": 7.189, "b": 10.04, "c": 5.651, "beta": 100.51}, "sites": [["La", "4g", 0, 0.3072, 0], ["Zr", "4i", 0.2531, 0, 0.4023], ["O", "2c", 0, 0, 0.5], ["O", "4i", 0.4412, 0, 0.7195], ["O", "8j", 0.2327, 0.1642, 0.2057]], "relaxed_in": "r²SCAN", "starting_structure": "a calculated one from the Alexandria database"}, "values": {"host_band_gap_eV": 5.64, "stable_charges": null, "transition_levels": [{"charges": "+2/+1", "above_valence_band_eV": 0.9, "below_conduction_band_eV": 4.74}, {"charges": "+1/-1", "above_valence_band_eV": null, "below_conduction_band_eV": null}], "formation_energy_with_fermi_level_at_valence_band_top_eV": {"+2": null, "+1": null, "0": 2.48, "-1": 3.57}, "formation_energy_with_fermi_level_in_mid_gap_eV": 0.75, "growth_for_these_energies": {"favours_the_defect": "most", "chemical_potentials_from_elements_at_0_K_eV": {"Al": -7.07, "Zr": -9.03}, "in_equilibrium_with": ["the phases into which the crystal would decompose, in its place", "O₂ gas at 1000 K and 1 bar", "solid ZrO₂ from the Materials Project", "solid La₄Zr₃O₁₂ (structure by analogy)", "solid LaAlO₃ from the Materials Project"]}, "unpaired_electrons": {"+2": null, "+1": null, "-1": 0}, "capture_of_a_carrier": {"charge_before": 0, "captures": "electron", "zero_phonon_line_eV": 4.54, "relaxation_energy_eV": null, "mean_phonon_energy_meV": null, "huang_rhys_factor": null, "classical_barrier_to_nonradiative_capture_eV": null, "emission_peak_if_radiative_eV": null, "emission_width_at_300_K_eV": null}}, "ground_state": {"method": "r²SCAN", "program": "our DFT code", "energy_above_hull_meV_per_atom": 156, "magnetic_order": "none"}, "notes_on_the_results": {"notes": ["Aligned by the mean electrostatic potential, HSE06's valence-band top lies 0.69 eV below r²SCAN's, and its conduction-band bottom 0.34 eV above r²SCAN's, whose gap is 4.61 eV with the supercell's settings. Unless it is said below, a deep level stays put while those edges move, so its depth changes by that edge's shift.", "The formation energies and levels are from single points in our DFT code with r²SCAN, at the same k-point, on the structures that VASP relaxed: the perfect cell's and the defect's at charges of +3, +2, +1, 0 and −1. The elements' energies are our DFT code's too, as the chemical potentials are. The structures, the spins, the orbitals that decide which states count and the relaxation that follows a capture are VASP's. So are r²SCAN's own gap and band edges above, and the energy by which the perfect crystal traps a carrier, which therefore compares only roughly with the energies here.", "At a charge of −1, it has 4 O at 1.80 to 1.86 Å, where Zr had 4 O at 1.98 to 2.04 Å. At a charge of +1, it has 5 O at 1.77 to 2.06 Å, where Zr had 4 O at 1.98 to 2.04 Å, and lies 0.4 Å off the site, and one O atom has moved 1.2 Å off its site, and two O have formed a bond of 1.53 Å. At a charge of +2, with one unpaired electron and 93% of the atoms' spin on two O, it has 4 O at 1.72 to 1.91 Å, where Zr had 4 O at 1.98 to 2.04 Å (of which 1 O is now 2.32 Å away), and lies 0.6 Å off the site, and one O atom has moved 1.4 Å off its site, and two O have formed a bond of 1.37 Å.", "These energies put the crystal 99 meV per atom above its competing phases of other formulas, so it is taken as level with them, which narrows the chemical potentials' range or fixes them.", "At a charge of 0 the defect can capture an electron from the conduction-band bottom, which frees 4.54 eV. The energy that the atoms then give to phonons is too sensitive to the small forces that were left on the initial structure, so it isn't given, and nor is what follows from it. Any error in HSE06's gap passes into these energies. This capture is at the level (0/−1), 1.10 eV above the valence-band top and 4.54 eV below the conduction-band bottom. That isn't among the levels above, since the state at a charge of 0 misses being stable by 0.01 eV where it comes nearest. In that state, with one unpaired electron and 81% of the atoms' spin on two O, it has 4 O at 1.76 to 1.80 Å, where Zr had 4 O at 1.98 to 2.04 Å.", "Much of the conduction-band bottom lies on La, whose 4f levels r²SCAN misplaces, so the defect's levels are less sure than usual.", "O₂ is taken as no richer than at 1000 K and 1 bar, and all else is at 0 K. With the Fermi level less than 2.06 eV below the conduction-band bottom its energy is below zero, so it would form until it had pushed the Fermi level back. No growth is in equilibrium with so unstable a crystal. Its own atoms' chemical potentials are on average 0.10 eV higher than those that are used, and one element's may be many times that, which would shift the formation energies, but not the levels.", "By this method, the last hole at a charge of +2 is bound hardly more deeply, if at all, than one that traps itself in the perfect crystal, which gains 0.74 eV with its self-interaction avoided. So it may belong or pass to the host, and that charge may not be stable. This Al has no valence electron left to give once the defect's charge is −1, so at +1 the further holes are on the host's atoms. Only the nearest neighbours are listed, so longer bonds may be left out. HSE06 often makes so wide a gap too narrow, by a few tenths of an eV or, in the widest, by over 2 eV, so levels may lie further from one edge or both than is given, and one just inside the true gap may be missed. The edges' error also passes into the formation energies of charged states, and of those with a shallow or localised carrier.", "With two or more holes, this defect may have a lower structure than the search found, since two O atoms can then bond, and not every pair was tried. So the values that this is likeliest to change aren't given, and the others are for the structures that were found.", "The remaining notes are on the crystal's structure and ground state.", "The crystal lies 156 meV per atom above another structure of this formula, a measured one (COD 2002248) in space group Fd-3m."]}, "run_times": {"this_property": ["Our DFT code, r²SCAN single point (11 atoms, 48 k-points): 8 s on 4 vCPUs (AMD EPYC).", "Our DFT code, HSE06 single point with band energies (11 atoms, 30 k-points, bands at 3 k-points): 62 s on 16 vCPUs (AMD EPYC).", "Our DFT code, r²SCAN single point with band energies (11 atoms, 80 k-points, bands at 4 k-points): 9 s on 4 vCPUs (AMD EPYC).", "Our DFT code, r²SCAN DFPT Γ-point phonons, permittivity and Born charges with their ground state (11 atoms, 48 k-points, further k-points of its own for the field's response): 24 s on 16 vCPUs (AMD EPYC).", "pydefect, finite-size charge corrections, 22 runs: 2 to 3 s each on 4 vCPUs, summing to 54 s.", "Our DFT code, r²SCAN single point, 6 runs (55 atoms, 1 k-point): from 19 s (charged cell) to 51 s (spin-polarised) on 4 vCPUs (Intel Xeon), summing to 3.1 min.", "Its runs, timed or not, include those on the perfect crystal, and any on an element, but not those behind its hull of competing phases."]}}